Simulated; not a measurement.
{"formula": "CaSeO4·2H2O", "space_group": "C2/c", "property": "Seebeck coefficient against doping and temperature", "of": {"carriers": "holes"}, "method": {"name": "Boltzmann equation at a constant relaxation time, on r²SCAN's bands with spin–orbit coupling and without rVV10", "program": "The DFT code and BoltzTraP2 26.3.1", "known_error": "In our only tests with gaps over 1 eV in r²SCAN, on three oxides and TiCoSb, whose gaps reach 2.2 eV, it fell short of all 14 measured coefficients, typically by a third."}, "notes": ["BoltzTraP2 interpolated the bands from 86 k-points that symmetry leaves distinct, and misses further points near the edges by about 3 meV.", "Each mass is that of one parabolic band with as many holes and the same conductivity or Seebeck coefficient.", "The values without an axis are for grains of all orientations side by side. In so low a symmetry the axes are the conductivity's principal ones, which are found anew at each doping and temperature.", "While one sign of carrier conducts, the coefficient depends on how the relaxation time changes with energy, and not on its length. The second set of values has scattering in proportion to the density of states, which in doped crystals missed measurements by more, nearly always falling short, and sometimes had the wrong sign.", "Doping only moves the Fermi level in the static crystal's bands, which is crude at 10²¹ per cm³. Phonon drag and polarons are left out, and whether the crystal can be so doped or so heated isn't calculated.", "The remaining notes are on the crystal's structure and ground state.", "The gap in r²SCAN+rVV10 is typically 20 to 30% too narrow, by our tests."], "caution": "Some of these results are doubtful; see the notes after them.", "structure": {"cell": {"a": 6.472, "b": 15.383, "c": 5.78, "beta": 116.8}, "sites": [["Ca", "4e", 0, 0.1678, 0.25], ["H", "8f", 0.2447, 0.0038, 0.574], ["H", "8f", 0.2443, 0.4154, 0.2575], ["Se", "4e", 0, 0.6707, 0.25], ["O", "8f", 0.1, 0.2691, 0.5884], ["O", "8f", 0.2227, 0.0666, 0.567], ["O", "8f", 0.2253, 0.3882, 0.9417]], "relaxed_in": "r²SCAN+rVV10", "starting_structure": "a calculated one from the Materials Project"}, "values": {"net_doping_per_cm3": [1e+18, 1e+19, 1e+20, 1e+21], "seebeck_coefficient_microvolt_per_K": {"300 K": [778, 580, 381, 180], "600 K": [832, 634, 436, 237], "900 K": [876, 677, 479, 282]}, "seebeck_coefficient_with_scattering_by_density_of_states_microvolt_per_K": {"300 K": [753, 554, 356, 162], "600 K": [812, 614, 415, 216], "900 K": [858, 659, 461, 264]}, "seebeck_coefficient_by_axis_microvolt_per_K": {"best conducting": {"300 K": [774, 575, 376, 174], "600 K": [818, 620, 421, 221], "900 K": [857, 658, 460, 262]}, "second": {"300 K": [796, 597, 399, 202], "600 K": [870, 672, 473, 277], "900 K": [912, 713, 515, 318]}, "third": {"300 K": [802, 604, 405, 210], "600 K": [889, 691, 493, 297], "900 K": [934, 736, 538, 340]}}, "conductivity_over_relaxation_time_1e18_per_ohm_m_s": {"300 K": [0.0036, 0.035, 0.35, 3.2], "600 K": [0.002, 0.02, 0.2, 1.8], "900 K": [0.0013, 0.013, 0.13, 1.3]}, "conductivity_over_relaxation_time_by_axis_1e18_per_ohm_m_s": {"best conducting": {"300 K": [0.0086, 0.086, 0.85, 7.7], "600 K": [0.0045, 0.045, 0.44, 4.1], "900 K": [0.0028, 0.028, 0.27, 2.6]}, "second": {"300 K": [0.0015, 0.015, 0.15, 1.4], "600 K": [0.0011, 0.011, 0.11, 1.1], "900 K": [0.00088, 0.0088, 0.087, 0.85]}, "third": {"300 K": [0.00051, 0.0051, 0.051, 0.48], "600 K": [0.0004, 0.004, 0.04, 0.39], "900 K": [0.00035, 0.0035, 0.035, 0.35]}}, "fermi_level_below_the_valence_band_top_eV": {"300 K": [-0.19, -0.13, -0.07, 0.0], "600 K": [-0.42, -0.31, -0.19, -0.06], "900 K": [-0.68, -0.5, -0.32, -0.14]}, "conductivity_mass_in_electron_masses": {"300 K": [7.9, 7.9, 8.0, 8.8], "600 K": [14, 14, 14, 15], "900 K": [21, 21, 21, 22]}, "seebeck_mass_in_electron_masses": {"300 K": [9.1, 9.1, 9.0, 8.1], "600 K": [6.9, 6.9, 6.9, 6.6], "900 K": [6.4, 6.4, 6.4, 6.3]}, "highest_power_factor_over_relaxation_time_1e10_W_per_m_K2_s": {"300 K": 10, "600 K": 10, "900 K": 10}, "doping_at_that_power_factor_per_cm3": {"300 K": 8e+20, "600 K": 1e+21, "900 K": 1e+21}, "seebeck_coefficient_at_that_power_factor_microvolt_per_K": {"300 K": 197, "600 K": 237, "900 K": 282}, "gap_of_these_bands_eV": 5.02}, "ground_state": {"method": "r²SCAN+rVV10", "program": "dft", "energy_above_hull_meV_per_atom": 3, "magnetic_order": "none"}, "notes_on_the_results": {"notes": ["The holes are so heavy that they may hop rather than move in bands, which the calculation assumes.", "The bands have a gap of 5.02 eV, against a gap of 5.02 eV without spin–orbit coupling.", "Within 0.3 eV of their top, the valence bands have maxima at Γ (one valley), at the zone-boundary point k = (0.5, 0.5, 0) (one valley, 0.01 eV lower), at Γ (one valley, 0.10 eV lower), at a point near k = (0.26, 0.01, 0) (2 valleys, 0.17 eV lower) and further off at other points. Here k is in the reciprocal axes of the conventional cell. Valleys with a barrier of under 15 meV between them count as one.", "The highest power factor is sought among the dopings of 10¹⁷ to 10²¹ per cm³ that give the coefficient the carriers' own sign, and leave the Fermi level within 0.5 eV of the gap. At 600 and 900 K it is still rising at one of those limits."]}, "run_times": {"this_property": ["r²SCAN single point (24 atoms, 40 k-points): 10 s on 4 vCPUs (AMD EPYC).", "r²SCAN single point (24 atoms, 168 k-points): 10 s on 16 vCPUs (AMD EPYC).", "r²SCAN single point with band energies (24 atoms, 40 k-points, bands at 91 k-points): 9 s on 16 vCPUs (AMD EPYC).", "r²SCAN single point with band energies (24 atoms, 40 k-points, bands at 15 k-points): 13 s on 4 vCPUs (AMD EPYC).", "r²SCAN+SOC single point with band energies, 2 runs (24 atoms, 40 k-points): 25 s (bands at 54 k-points) and 35 s (bands at 60 k-points) on 16 vCPUs (AMD EPYC).", "BoltzTraP2, band interpolation and Boltzmann transport (24 atoms, 16 bands, 86 irreducible k-points): 7 s on 4 vCPUs (Intel Xeon).", "BoltzTraP2, band interpolation and search for valleys (24 atoms, 16 bands, 86 irreducible k-points): 3 s on 4 vCPUs (Intel Xeon).", "Together these used 23 vCPU-minutes."]}}